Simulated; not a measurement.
{"formula": "TiV5Ga2", "space_group": "P-4m2", "property": "optical response and colour of a metal", "method": {"name": "r²SCAN", "program": "dft", "known_error": "In our tests on 21 metals, its reflectance near 633 nm missed the measured one by 4 percentage points in the median, but by 19 to 28 in copper, TiN and AuAl₂, and in an earlier test by 38 in VN."}, "notes": ["The spectrum is that of independent particles, without local fields or spin–orbit coupling. The free electrons' damping isn't calculated, but taken as 0.1 eV. The transitions between bands are smeared by 0.1 eV, and their lifetimes, which would smooth peaks and dips, are left out.", "A reflectance is a flat surface's at normal incidence, and the colour is that of its mirror reflection in daylight. They and ε are means over polarisations. The film is free-standing and has that mean ε, and the sunlight is AM1.5G. The sphere is far smaller than the wavelength, and a value for a range is a mean over photon energy.", "These are the figures of the magnetic order that is given, and can change much with that order. The plasma energy and colour can be far off if the moments are false. Its magnetic order, with its orbitals, has less symmetry than the structure, and so adds to any difference between polarisations. Domains, or warmth, would average that part out.", "The lowest plasmon is taken as the first energy at which ε₁ rises through zero with an ε₂ under 2, or under 5 if that zero is sharp. The strongest peak of energy loss can lie far higher. Over 8 eV ε₁ often grazes zero, so the plasmon can be many eV wide, and another zero could have counted. Its energy hasn't been tested against measurement.", "The remaining notes are on the crystal's structure and ground state.", "r²SCAN can give a metal moments that are too large, or that the real one lacks, and can choose the wrong order."], "caution": "The crystal's structure or ground state is in some doubt; see the notes after the results.", "structure": {"cell": {"a": 4.861, "c": 4.882}, "sites": [["Ti", "1a", 0, 0, 0], ["V", "1d", 0, 0, 0.5], ["V", "4k", 0.2482, 0.5, 0.2535], ["Ga", "2g", 0, 0.5, 0.7478]], "relaxed_in": "r²SCAN", "starting_structure": "a calculated one from the Open Quantum Materials Database"}, "values": {"unscreened_plasma_energy_of_free_electrons_eV": 2.33, "polarisation_of_plasmon_and_onset": "along c", "lowest_plasmon_eV": 18.36, "interband_onset_eV": null, "reflectance_percent": {"450 nm": 56, "550 nm": 57, "633 nm": 55, "650 nm": 55}, "permittivity_at_633_nm": {"ε1": 5.7, "ε2": 26}, "interband_ε2": {"0.5 eV": 74, "0.75 eV": 57, "1 eV": 43, "1.25 eV": 33, "1.5 eV": 28, "2 eV": 26, "3 eV": 18, "5 eV": 10}, "colour_CIELAB": {"L*": 80, "a*": -2, "b*": 1, "C*": 2}, "sunlight_absorbed_by_an_opaque_piece_percent": 41, "daylight_through_a_10_nm_film_percent": 17, "width_of_hyperbolic_range_eV": null, "absorption_of_a_small_sphere_in_water_um2_per_um3": {"400 to 700 nm": 12, "700 to 1350 nm": 4.4}, "mean_interband_ε2_from_800_to_2500_nm": 45}, "ground_state": {"method": "r²SCAN", "program": "dft", "energy_above_hull_meV_per_atom": 44, "magnetic_order": "ferrimagnetic", "kind_of_order_is_decided_in_this_method": false}, "notes_on_the_results": {"notes": ["The free electrons' plasma energy is 2.33 eV (2.2 across c and 2.6 along c). The plasmon is given for light polarised along c, where the crystal conducts best. That polarisation's ε₁ first rises through zero at 0.31 eV, but with an ε₂ of 133 that is too damped to count as a plasmon. The lowest zero that is sharp, or has little loss, is the plasmon at 18.36 eV.", "For light polarised along c, the ε₂ of the transitions between bands is already over 1 at 0.3 eV, the lowest energy that is looked at, so no onset is given. A clear window, in which it stays under 1 just above the plasmon, is looked for only where the plasmon lies under 5 eV.", "At 633 nm, depending on the polarisation, the reflectance runs from 52 to 57%, a contrast of 4 points by the unrounded values.", "The absorption of a small sphere of it in water has no strong, clear peak between 0.5 and 5 eV, but rises to 54 μm² per μm³ by 5 eV. The sphere's plasmon needs ε₁ near −3.5 and a small ε₂.", "From 0.88 eV to 1.52 eV, ε₁ is negative for one polarisation and positive for another, and that is the widest of several such stretches. But to count as hyperbolic it has to be larger in size than ε₂ in both, and no such range is 0.05 eV wide. Within that stretch it comes nearest at 1.08 eV, where ε is 6.0 + 37i across c and −6.6 + 44i along c.", "The order of its spins splits polarisations that the structure makes alike, so its contrast between polarisations and any hyperbolic range may owe something to that order, and aren't given as values.", "The remaining notes are on the crystal's structure and ground state.", "The magnetic order is undecided, since most of the net moment is that of V spins, alone or in chains or layers, on which the other spins' couplings largely cancel, and no order was obtained that differs only in that these alternate.", "In its magnetic order, a distortion strains the crystal by up to 0.8% and shifts atoms by up to 0.05 Å, which is averaged out in the structure that is given."]}, "run_times": {"this_property": ["r²SCAN single point with independent-particle optics (8 atoms, 768 k-points, 384-point k-mesh for the optics, 119 bands, k·p interpolation between the k-points, spin-polarised): 1.9 min on 16 vCPUs (Intel Xeon)."]}}